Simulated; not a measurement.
{"formula": "Rb2TcBr4F2", "space_group": "C2/m", "property": "refractive index and optical absorption", "method": {"name": "r²SCAN+rVV10 by independent particles, moved to HSE06's gap, without excitons, local fields, phonons or spin–orbit coupling", "program": "dft", "known_error": "We have no test on magnets, and in our tests on 54 other crystals with direct gaps over 1.2 eV, it missed the refractive index measured below the gap by 3% on average."}, "notes": ["In a magnet one shift for all transitions is crude, and those within an ion's own shell, which colour many such crystals, are missing.", "The onsets share the error of HSE06's gap. In our one test on a magnet of a 4d or 5d metal HSE06's gap was about 2 eV wider than the measured one, and in 44 magnetic insulators of 3d metals it missed by 0.7 eV on average.", "The remaining notes are on the crystal's structure and ground state.", "Without a U, the gap in r²SCAN+rVV10 of a compound with moments on an open d shell can be several times too narrow.", "r²SCAN+rVV10 can choose the wrong magnetic order, or give one to a crystal that really has none."], "values": {"refractive_index_at_long_wavelengths": 1.86, "electronic_permittivity": 3.47, "refractive_index_at_589_nm": 1.94, "refractive_index_at_589_nm_by_polarisation": {"nearly perpendicular to the bc plane": 1.72, "at 9° from c": 2.04, "nearly perpendicular to the ac plane": 2.05}, "birefringence_at_long_wavelengths": 0.251, "birefringence_at_589_nm": 0.328, "abbe_number": 13, "onset_of_direct_absorption_at_1_per_μm_eV": 3.01, "onset_above_band_gap_eV": 0.16, "onset_of_direct_absorption_at_10_per_μm_eV": 3.28, "direct_absorption_at_589_nm_per_μm": 0, "efficiency_of_an_ideal_solar_cell_0.5_μm_thick_by_direct_absorption_percent": 4.1}, "structure": {"cell": {"a": 11.96, "b": 7.269, "c": 7.258, "beta": 127.48}, "sites": [["Rb", "4i", 0.2503, 0, 0.807], ["Tc", "2a", 0, 0, 0], ["Br", "8j", 0.0357, 0.2447, 0.2781], ["F", "4i", 0.1991, 0, 0.1405]], "relaxed_in": "r²SCAN+rVV10", "starting_structure": "a calculated one from the Alexandria database"}, "ground_state": {"method": "r²SCAN+rVV10", "program": "dft", "energy_above_hull_meV_per_atom": 47, "magnetic_order": "antiferromagnetic"}, "notes_on_the_results": {"notes": ["Every transition is moved up by 1.03 eV, which makes the least direct gap 2.92 eV, as in HSE06. The band gap in HSE06 is 2.85 eV, and without phonons nothing is absorbed between the two.", "The transition across r²SCAN+rVV10's least direct gap is forbidden or nearly so: its Kane energy 2|p|²/m is under 0.01 eV. The first transition at that point whose mean Kane energy is 1 eV or more lies 2.80 eV higher.", "Some polarisation reaches 1 per μm at 2.96 eV, and at 3.66 eV all of them do, a spread of 0.70 eV. The first polarisation lies at 13° from c and the last nearly perpendicular to the bc plane, 73° apart. In between, the strongest absorption falls back to 1.5 per μm, at 3.14 eV.", "Up to 10 eV, the mean ε₂, smoothed by 0.1 eV, has 5 peaks, of which the lowest in energy and the most prominent are 1.5 at 3.7 eV, 4.1 at 5.4 eV, 2.4 at 7.0 eV and 2.2 at 8.5 eV.", "Sunlight (AM1.5G) offers 2.7 mA/cm² above the band gap of 2.85 eV, of which a film 500 nm thick on a mirror, with no reflection at its front, absorbs 1.7 by direct transitions. With only the radiative loss of a perfect absorber with that gap, a film's efficiency would be 4.1%."]}, "run_times": {"this_property": ["HSE06 single point with band energies (18 atoms, 18 k-points, bands at 7 k-points, spin-polarised): 62 s on 32 vCPUs (Intel Xeon).", "r²SCAN+rVV10 single point with independent-particle optics (18 atoms, 72 k-points, 36-point k-mesh for the optics, 174 bands, k·p interpolation between the k-points, spin-polarised): 2.1 min on 16 vCPUs (Intel Xeon).", "r²SCAN+rVV10 single point with independent-particle optics (18 atoms, 72 k-points, 1 k-point for the optics, 43 empty bands, spin-polarised): 73 s on 16 vCPUs (Intel Xeon).", "Together these used 87 vCPU-minutes."]}}